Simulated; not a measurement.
{"formula": "NiNb4C2S4", "space_group": "P2/m", "property": "altermagnetism and spin splitting", "method": {"name": "r²SCAN", "program": "dft", "known_error": "Its classing of a given order agreed with a second analysis for all 137 antiferromagnets in our tests, so it is as sure as the calculated order and structure."}, "notes": ["The remaining notes are on the crystal's structure and ground state.", "r²SCAN can give a metal moments that are too large, or that the real one lacks, and can choose the wrong order."], "structure": {"cell": {"a": 5.755, "b": 3.333, "c": 8.654, "beta": 102.84}, "sites": [["Ni", "1a", 0, 0, 0], ["Nb", "2m", 0.1121, 0, 0.3659], ["Nb", "2n", 0.3704, 0.5, 0.6352], ["C", "1f", 0, 0.5, 0.5], ["C", "1g", 0.5, 0, 0.5], ["S", "2m", 0.2791, 0, 0.832], ["S", "2n", 0.2236, 0.5, 0.1677]], "relaxed_in": "r²SCAN", "starting_structure": "a calculated one from the Materials Project"}, "values": {"is_altermagnet": false, "largest_spin_moment_within_a_sphere_μB": 1.13}, "ground_state": {"method": "r²SCAN", "program": "dft", "energy_above_hull_meV_per_atom": 25, "magnetic_order": "antiferromagnetic"}, "notes_on_the_results": {"notes": ["In the calculated order, spins are parallel out to 6.66 Å, and opposed in all of the Ni–Ni pairs at 8.65 Å and in none at 8.81 Å. The real crystal's pattern can be another.", "It isn't an altermagnet, since a translation takes one spin's atoms to the other's, which makes the two spins' bands the same at every k-point. None of the orders that were searched is one."]}}